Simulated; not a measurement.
{"formula": "K3CaMn2Cl9", "space_group": "P-3m1", "property": "orbital make-up of the electronic states", "method": {"name": "r²SCAN+U+rVV10 (U = 1.7 eV on Mn), with Löwdin's projections of the states", "program": "our DFT code", "known_error": "In our tests on eleven compounds of Cr to Ni, VASP's U, which acts on other orbitals than our DFT code's, gave the d states 1 to 9 points more of the valence edge, in one made the lowest empty state another band's, and moved the d states' centre up by up to 0.4 eV and the anion's p down by up to 0.6 in the five where those were compared, while another choice of orbitals often changes a share by 10 to 60% of itself."}, "notes": ["Our DFT code projects the states on free atoms' orbitals, made orthogonal by Löwdin's method, and our own script averages over energy, so counts and shares are approximate.", "A shell's centre is the mean energy of the middle 80% of its filled states, over all its element's atoms, and its marks are the means around their 10% and 90% points. Its count includes its share of the bonds, so a formally empty shell has one too.", "Energies are from the valence-band top, and states are counted down to −12 eV, or −17 for K 3p and Cl 3p. A shell may have gaps between its marks, so its centre is a mean and needn't be a level. Weight in a distant band can pull a mark far out, and the centre too.", "The U lowers the filled states of the shell that it acts on and raises the empty ones, so these figures depend on its size.", "The shares of the highest filled and the lowest empty state are means over any states that are degenerate with them. Those within 0.3 eV can differ, since a flatter band nearby can outweigh that state.", "The rest of the states lies in shells that aren't named, such as most elements' outer s, or in no orbital, as between the atoms. Most metals' empty p shells aren't projected on, so their neighbours' counts and shares take in part of that weight.", "The empty d shell of Ca is projected on for the shares, and not for the counts.", "The d shell of Ca is wide enough to take in part of the neighbours' states, so its weight in the filled states can be too high.", "The remaining notes are on the crystal's structure and ground state.", "In our tests on five chlorides and bromides, the gap in r²SCAN with a U was up to 1.5 eV too narrow.", "r²SCAN+U+rVV10 can choose the wrong magnetic order, or give one to a crystal that really has none."], "structure": {"cell": {"a": 7.196, "c": 8.877}, "sites": [["K", "1a", 0, 0, 0], ["K", "2d", "1/3", "2/3", 0.318], ["Ca", "1b", 0, 0, 0.5], ["Mn", "2d", "1/3", "2/3", 0.8397], ["Cl", "3e", 0.5, 0, 0], ["Cl", "6i", 0.171, 0.829, 0.6768]], "relaxed_in": "r²SCAN+U+rVV10 (U = 1.7 eV on Mn)", "starting_structure": "a calculated one from the Alexandria database"}, "values": {"filled_shells": {"K 3p": {"electrons_per_atom": 6.0, "centre_eV": -12.32, "lower_mark_eV": -12.4, "upper_mark_eV": -12.3}, "Mn 3d": {"electrons_per_atom": 5.2, "centre_eV": -2.4, "lower_mark_eV": -3.8, "upper_mark_eV": -0.3}, "Cl 3p": {"electrons_per_atom": 5.7, "centre_eV": -1.89, "lower_mark_eV": -3.5, "upper_mark_eV": -0.8}}, "shares_within_0.3_eV_of_the_valence_band_top_percent": {"Cl 3p": 55, "Mn 3d": 40, "Ca 3d": 1, "the rest": 4}, "shares_within_0.3_eV_of_the_conduction_band_bottom_percent": {"Mn 3d": 88, "Ca 3d": 3, "Cl 3p": 2, "the rest": 7}, "shares_of_the_highest_filled_state_percent": {"Cl 3p": 58, "Mn 3d": 38, "Ca 3d": 2, "the rest": 2}, "shares_of_the_lowest_empty_state_percent": {"Mn 3d": 84, "Ca 3d": 6, "Cl 3p": 1, "the rest": 9}}, "ground_state": {"method": "r²SCAN+U+rVV10", "program": "our DFT code", "energy_above_hull_meV_per_atom": 43, "magnetic_order": "antiferromagnetic"}, "notes_on_the_results": {"notes": ["The highest energy at which K 3p holds most of the states is −12.20 eV, and the next band begins 7.50 eV above that."]}, "run_times": {"this_property": ["Our DFT code, r²SCAN+U+rVV10 single point with density of states, 2 runs (15 atoms, 48 k-points, 567-point k-mesh for the density of states, spin-polarised): 94 s to 2.1 min each on 16 vCPUs (Intel Xeon).", "Of these, the runs added for the analysis of the shells (methods run: r²SCAN+U+rVV10) used 33 vCPU-minutes.", "Of these, the runs added for the analysis of the band edges (methods run: r²SCAN+U+rVV10) used 25 vCPU-minutes.", "A calculation may also rest on runs that weren't added for it."]}}